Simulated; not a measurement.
{"formula": "ZnBe3Te4", "space_group": "P-43m", "property": "self-trapping of a carrier as a small polaron", "of": {"carrier": "electron"}, "method": {"name": "r²SCAN supercell at one k-point, searched from several distortions in PBEsol, with the carrier's self-interaction avoided by taking its energy from an orbital of the distorted, neutral cell and its forces from a run with a twentieth of it", "program": "VASP 6.6.1, with our DFT code for the permittivities", "known_error": "In 34 cases in oxides and halides, of which only three were free holes, it agreed with measurement on whether a carrier traps itself."}, "notes": ["A starting distortion around a single atom was calculated for Be and Zn, and for no other element.", "The values leave out spin–orbit coupling.", "The remaining notes are on the crystal's structure and ground state.", "The gap in r²SCAN is typically 20 to 30% too narrow, by our tests.", "With spin–orbit coupling a gap in r²SCAN is usually too narrow, so it needn't be nearer the real one than the gap without."], "values": {"trapping_energy_eV": 0.0}, "structure": {"cell": {"a": 5.777}, "sites": [["Zn", "1a", 0, 0, 0], ["Be", "3c", 0, 0.5, 0.5], ["Te", "4e", 0.2595, 0.2595, 0.2595]], "relaxed_in": "r²SCAN", "starting_structure": "a calculated one, made by putting other elements into a structure from the Materials Project or the Crystallography Open Database and relaxing it with the learned potential PET-OMat"}, "ground_state": {"method": "r²SCAN", "program": "our DFT code", "energy_above_hull_meV_per_atom": 17, "magnetic_order": "none"}, "notes_on_the_results": {"notes": ["The supercell has 48 atoms, and its images lie 10.0 Å apart. In that cell, at one mean-value k-point, away from Γ, VASP relaxed three starting distortions with PBEsol, in which none bound the electron, and then the likeliest of them with r²SCAN. In r²SCAN, at that k-point, the undistorted cell's lowest empty orbital is 45% on Be, 36% on Te and 18% on Zn, counting only what lies within spheres about the atoms, which would miss much of it if it is s-like.", "No self-trapped electron was found. From the likeliest starting structure it spread too far to count as localised in both functionals, even when the forces that it exerts on the atoms were artificially increased. So the trapping energy is given as 0. A large polaron, wider than the cell, isn't ruled out."]}, "run_times": {"this_property": ["Our DFT code, r²SCAN single point (8 atoms, 54 k-points): 6 s on 4 vCPUs (AMD EPYC).", "Our DFT code, r²SCAN DFPT Γ-point phonons, permittivity and Born charges with their ground state (8 atoms, 5×5×5 k-mesh, further k-points of its own for the field's response): 18 s on 16 vCPUs (AMD EPYC)."]}}